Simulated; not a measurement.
{"formula": "Cu2ScInO4", "space_group": "P-3m1", "property": "point defect", "of": {"defect": "O vacancy", "site": ["O", "2d", "1/3", "2/3", 0.4056]}, "method": {"name": "r²SCAN supercell at one k-point, searched from several starting structures in PBEsol, corrected for its size, and set against HSE06's band edges", "program": "VASP 6.6.1, with our DFT code for the band edges and the permittivity, and pydefect 0.10.1 for the correction", "known_error": "Seven anion vacancies' levels were 0.6 eV from measured ones on average; formation energies were 0.5 eV off for Schottky and Frenkel pairs, nearly all in halides, and a like calculation of neutral oxygen vacancies was 0.8 eV off."}, "notes": ["O₂ is taken as no richer than at 1000 K and 1 bar, and all else is at 0 K.", "The remaining notes are on the crystal's structure and ground state.", "r²SCAN binds monovalent Cu in oxides too weakly against divalent Cu and the metal, by about 0.1 eV for each Cu atom in our test against measurement. So it makes Cu₂O unstable against CuO and Cu, though the real one is stable.", "r²SCAN puts Cu's and Ag's filled d levels too high, so such a compound's gap is typically 0.8 to 1.5 eV too narrow, and can close."], "caution": "Some of these results are doubtful; see the notes after them.", "values": {"host_band_gap_eV": 2.11, "stable_charges": [0], "further_charges_may_be_stable": true, "transition_levels": [], "formation_energy_with_fermi_level_at_valence_band_top_eV": {"0": 2.57}, "formation_energy_with_fermi_level_in_mid_gap_eV": 2.57, "growth_for_these_energies": {"favours_the_defect": "most", "chemical_potentials_from_elements_at_0_K_eV": {"O": -1.54}, "in_equilibrium_with": ["the phases into which the crystal would decompose, in its place", "elemental Cu", "solid CuO from the Materials Project"]}}, "structure": {"cell": {"a": 3.26, "c": 11.46}, "sites": [["Cu", "2d", "1/3", "2/3", 0.2455], ["Sc", "1a", 0, 0, 0], ["In", "1b", 0, 0, 0.5], ["O", "2d", "1/3", "2/3", 0.0871], ["O", "2d", "1/3", "2/3", 0.4056]], "relaxed_in": "r²SCAN", "starting_structure": "a calculated one from the Open Quantum Materials Database"}, "ground_state": {"method": "r²SCAN", "program": "our DFT code", "energy_above_hull_meV_per_atom": 19, "magnetic_order": "none"}, "notes_on_the_results": {"notes": ["Charges from +2 to 0 were calculated, in a supercell of 72 atoms whose images lie 9.8 Å apart. There, at one mean-value k-point, away from Γ, VASP relaxed six defect structures with PBEsol, and then, with r²SCAN, the best at each charge that the defect held. A relaxation stops, often at its first step in the second functional, once it is predicted to gain under 4 meV more in the first or 8 meV in the second, and that gain is counted. One that runs out of steps may have up to 50 meV left. The size correction (after Kumagai and Oba) uses a static permittivity of 7.3 to 12.2 by axis. Of two sites it is on the one that is lowest at a charge of +2, by 0.25 eV in PBEsol. Its other charges were started only there, and on another site its levels may differ.", "Aligned by the mean electrostatic potential, HSE06's valence-band top lies 0.74 eV below r²SCAN's, and its conduction-band bottom 0.28 eV above r²SCAN's, whose gap is 1.09 eV with the supercell's settings. Unless it is said below, a deep level stays put while those edges move, so its depth changes by that edge's shift.", "The defect seems to be neutral at every Fermi level, with no level in the gap.", "At a charge of 0, its nearest Cu (at first 1.83 Å away) moves about 0.35 Å inwards, and its 3 nearest In (at first 2.17 Å away) move about 0.1 Å inwards.", "These energies put the crystal 19 meV per atom above its competing phases of other formulas, which is within the functional's error, so it is taken as level with them, which narrows the chemical potentials' range or fixes them.", "No run was made at a negative charge, since the search stops where PBEsol shows no level of the defect's own for more electrons, so such a state isn't ruled out.", "A separate search, for the crystal's doping limits, found this defect lower, with a formation energy at the valence-band top of 2.24 eV at a charge of +2, though perhaps on another site. So a stable charge or a level may be missing or wrong here."]}, "run_times": {"this_property": ["Our DFT code, r²SCAN single point (8 atoms, 98 k-points): 5 s on 4 vCPUs (Intel Xeon).", "Our DFT code, HSE06 single point with band energies (8 atoms, 192 k-points, bands at 4 k-points): 53 s on 16 vCPUs (Intel Xeon).", "Our DFT code, r²SCAN single point with band energies (8 atoms, 225 k-points, bands at 4 k-points): 4 s on 4 vCPUs (Intel Xeon).", "Our DFT code, r²SCAN DFPT Γ-point phonons, permittivity and Born charges with their ground state (8 atoms, 192 k-points, further k-points of its own for the field's response): 23 s on 16 vCPUs (AMD EPYC).", "pydefect, finite-size charge corrections, 4 runs: 2 to 3 s each on 4 vCPUs (AMD EPYC), summing to 10 s.", "Its runs, timed or not, include those on the perfect crystal, and any on an element, but not those behind its hull of competing phases."]}}